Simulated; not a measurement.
{"formula": "Bi4O7", "space_group": "P-1", "property": "point defect", "of": {"defect": "N on O's site", "site": ["O", "2i", 0.1113, 0.9113, 0.7733]}, "method": {"name": "HSE06 supercell at one k-point, with the atoms held where r²SCAN left them after a search in PBEsol, and corrected for its size", "program": "VASP 6.6.1, with our DFT code for the band gap and the permittivities, and pydefect 0.10.1 for the correction", "known_error": "Only two deep acceptors' levels were checked, which were 0.06 and 0.13 eV deeper than measured."}, "notes": ["Only the nearest neighbours are listed, so longer bonds may be left out.", "The remaining notes are on the crystal's structure and ground state.", "The gap in r²SCAN is typically 20 to 30% too narrow, by our tests."], "caution": "Some of these results are doubtful; see the notes after them.", "structure": {"cell": {"a": 6.768, "b": 7.008, "c": 7.817, "alpha": 72.69, "beta": 88.8, "gamma": 76.67}, "sites": [["Bi", "1a", 0, 0, 0], ["Bi", "1b", 0, 0, 0.5], ["Bi", "2i", 0.2631, 0.4889, 0.3807], ["Bi", "2i", 0.2739, 0.5193, 0.875], ["Bi", "2i", 0.4837, 0.0065, 0.7586], ["O", "2i", 0.1113, 0.9113, 0.7733], ["O", "2i", 0.1017, 0.6817, 0.535], ["O", "2i", 0.1063, 0.6836, 0.1304], ["O", "2i", 0.2861, 0.0463, 0.4372], ["O", "2i", 0.2844, 0.068, 0.0234], ["O", "2i", 0.4758, 0.3759, 0.6907], ["O", "2i", 0.4739, 0.3387, 0.132]], "relaxed_in": "r²SCAN", "starting_structure": "a measured one from the Crystallography Open Database"}, "values": {"host_band_gap_eV": 2.19, "stable_charges": null, "transition_levels": [{"charges": "+3/+2", "above_valence_band_eV": null, "below_conduction_band_eV": null}, {"charges": "+2/-1", "above_valence_band_eV": null, "below_conduction_band_eV": null}]}, "ground_state": {"method": "r²SCAN", "program": "our DFT code", "energy_above_hull_meV_per_atom": 0, "magnetic_order": "none"}, "notes_on_the_results": {"notes": ["Charges from +3 to −1 were calculated, in a supercell of 66 atoms whose images lie 10.2 Å apart. There, at one mean-value k-point, away from Γ, VASP relaxed 17 defect structures with PBEsol, and then, with r²SCAN, the best at each charge that the defect held. A relaxation stops, often at its first step in the second functional, once it is predicted to gain under 4 meV more in the first or 8 meV in the second, and that gain is counted. One that runs out of steps may have up to 50 meV left. The size correction (after Kumagai and Oba) uses a static permittivity of 22 to 46 by axis. Of three sites it is on the one that is lowest at a charge of −1, by 0.39 and 0.51 eV in PBEsol. Its other charges were started only there, and on another site its levels may differ. Of the seven sites that O has, only three were calculated.", "VASP then ran HSE06 on four of the defect's structures and on the perfect cell, with the atoms held. Those are the states that were stable in r²SCAN or might become so, and the hybrid hasn't tested any other charge. The valence-band top is the perfect cell's highest level, moved by r²SCAN's step from its k-point to the true top, and the gap of 2.2 eV is HSE06's by our DFT code. These values leave out spin–orbit coupling, which narrows the ground state's gap by 0.04 eV.", "The study in r²SCAN has these doubts. The closed shell at a charge of +1 came out unstable beside a stable open one, from whose structure it wasn't started. So a lower form or spin of it may have been missed, and its energy and levels aren't settled. That charge may be the lowest in mid-gap, so the energy there isn't settled. A charge of 0 may be stable too, since there is only a bound on its energy. The hybrid ran only on its structures, so a level beside a charge of +1 isn't settled here either.", "As the Fermi level rises through the gap, the defect's charge seems to go from +3 to +2, then −1. (+3/+2) isn't settled, and came out 0.38 eV above the valence-band top and 1.81 eV below the conduction-band bottom. (+2/−1) isn't settled: at a charge of 0, its hole might trap itself in so polar a crystal, and no distortion that would trap it was calculated. Whatever that state's energy, the charges +1 and −1 cross 0.75 eV above the valence-band top and 1.44 eV below the conduction-band bottom, so the acceptor level is at least that deep. The charge of +2 may not be stable at all, since the state at a charge of 0 may lie lower.", "Counting from the valence-band top, the study from r²SCAN's energies, in the same gap, has (+3/+2) at 0.56 eV; (+2/−1) unsettled at 1.15 eV. Not all of that study's levels are settled.", "At a charge of −1, it has 4 Bi at 2.13 to 2.55 Å, where O had 4 Bi at 2.12 to 2.74 Å. At a charge of +2, with one unpaired electron and 74% of the atoms' spin on one N and one O, it has 1 O at 1.24 Å, where O had 2 Bi at 2.13 Å, and lies 1.9 Å off the site, and one O atom has moved 1.5 Å towards the defect's site. At a charge of +3, it has 1 O at 1.21 Å, where O had 2 Bi at 2.13 Å, and lies 1.9 Å off the site, and one O atom has moved 1.6 Å towards the defect's site.", "At a charge of +3, HSE06 leaves a force of 1.5 eV/Å, net of any in the perfect cell, on an atom, so that state might gain up to some tenths of an eV by relaxing.", "These further numbers aren't settled. By HSE06's own states, at +3, +2, +1 and −1, (+2/−1) lies 0.97 eV below the conduction-band bottom."]}, "run_times": {"this_property": ["Our DFT code, r²SCAN single point (22 atoms, 36 k-points): 19 s on 4 vCPUs (Intel Xeon Platinum 8488C).", "Our DFT code, HSE06 single point with band energies (22 atoms, 36 k-points, bands at 5 k-points): 4.5 min on 16 vCPUs (AMD EPYC).", "Our DFT code, r²SCAN single point with band energies (22 atoms, 60 k-points, bands at 4 k-points): 7 s on 16 vCPUs (AMD EPYC).", "Our DFT code, r²SCAN DFPT Γ-point phonons, permittivity and Born charges with their ground state (22 atoms, 48 k-points, 48-point k-mesh for the density and further k-points of its own for the field's response): 3.1 min on 16 vCPUs (AMD EPYC).", "pydefect, finite-size charge corrections, 22 runs: 2 to 4 s each on 4 vCPUs (Intel Xeon), summing to 49 s.", "Its runs, timed or not, include those on the perfect crystal, and the semilocal search for the defect's structures."]}}